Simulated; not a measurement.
{"formula": "Sr2BiCuO6", "space_group": "C2/m", "property": "band gap", "method": {"name": "HSE06, without phonons or spin–orbit coupling, but for the values that name the coupling", "program": "dft", "known_error": "In our one test on a compound with trivalent Cu, Ag or Au, the mixed-valent AgO, HSE06's gap was a few tenths of an eV narrower than the measured one, though it often overstates other metals' gaps between d levels."}, "notes": ["If this gap lies between the filled and the empty d levels of Cu, HSE06 may overstate it, since in pyrite it sets such levels over 1 eV farther apart than GW does (Zhang and Jiang, 2021, Front. Chem. 9, 747972).", "HSE06's band edges were sought on its k-mesh, at points where the ground state's bands lie at or near their edges, and where its own levels pointed to a narrower gap. So a place that symmetry doesn't fix is usually taken from those bands, and is only rough.", "The change that spin–orbit coupling makes to the gap is from HSE06 made self-consistent with it.", "Coordinates of k are in the reciprocal axes of the conventional cell."], "values": {"band_gap_eV": 2.06, "gap_type": "indirect", "valence_top_at": "zone-boundary point k = (1, 0, 0)", "conduction_bottom_at": "near k = (0, 0.43, 0.5)", "least_direct_gap_eV": 2.48, "least_direct_gap_at": "zone-boundary point k = (0.5, 0.5, −0.5)", "band_gap_with_spin_orbit_eV": 2.07, "least_direct_gap_with_spin_orbit_eV": 2.48}, "structure": {"cell": {"a": 11.239, "b": 5.442, "c": 5.128, "beta": 115.25}, "sites": [["Sr", "4i", 0.2577, 0, 0.7921], ["Bi", "2a", 0, 0, 0], ["Cu", "2d", 0, 0.5, 0.5], ["O", "4i", 0.1963, 0, 0.2717], ["O", "8j", 0.0665, 0.2679, 0.7847]], "relaxed_in": "r²SCAN", "starting_structure": "a calculated one from the Alexandria database"}, "ground_state": {"method": "r²SCAN", "program": "dft", "energy_above_hull_meV_per_atom": 60, "band_gap_eV": 0.97, "band_gap_with_spin_orbit_eV": 0.98, "magnetic_order": "none"}, "notes_on_the_results": {"notes": ["In hindsight, the test on AgO probably shows no error of HSE06's."]}, "run_times": {"this_property": ["HSE06 single point with band energies, 2 runs (10 atoms): 10 s (30 k-points, bands at 3 k-points) and 29 s (135 k-points, bands at 7 k-points) on 16 vCPUs (AMD EPYC).", "HSE06+SOC single point with band energies (10 atoms, 30 k-points, bands at 3 k-points): 77 s on 16 vCPUs (AMD EPYC).", "Together these used 31 vCPU-minutes."]}}